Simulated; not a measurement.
{"formula": "V5Ga3", "space_group": "I4/mcm", "property": "orbital make-up of the electronic states", "method": {"name": "r²SCAN, with Löwdin's projections of the states", "program": "our DFT code", "known_error": "In our tests on 61 crystals, our DFT code and VASP agreed within 0.05 eV on a centre and 1 point on a share nine times in ten, but another choice of orbitals often changes a share by 10 to 60% of itself, and typically moves a centre by 0.1 eV, or by 0.3 for an early metal's d and 0.7 for a metal's p."}, "notes": ["Our DFT code projects the states on free atoms' orbitals, made orthogonal by Löwdin's method, and our own script averages over energy, so counts and shares are approximate.", "A shell's centre is the mean energy of the middle 80% of its filled states, over all its element's atoms, and its marks are the means around their 10% and 90% points. Its count includes its share of the bonds, so a formally empty shell has one too.", "Energies are from the Fermi level, and states are counted down to −17 eV. A shell may have gaps between its marks, so its centre is a mean and needn't be a level. Weight in a distant band can pull a mark far out, and the centre too.", "Densities of states are of both spins, and are converged to about 5%, except beside narrow peaks and in dips. Those at the Fermi level are averaged over about 0.1 eV, so beside a steep edge they take in its tail.", "The rest of the states lies in shells that aren't named, such as most elements' outer s, or in no orbital, as between the atoms. Most metals' empty p shells aren't projected on, so their neighbours' counts and shares take in part of that weight.", "The remaining notes are on the crystal's structure and ground state.", "r²SCAN can give a metal moments that are too large, or that the real one lacks, and can choose the wrong order."], "values": {"filled_shells": {"V 3d": {"electrons_per_atom": 3.9, "centre_eV": -1.45, "lower_mark_eV": -3.7, "upper_mark_eV": -0.4}, "Ga 4s": {"electrons_per_atom": 1.2, "centre_eV": -6.99, "lower_mark_eV": -9.1, "upper_mark_eV": -3.3}, "Ga 4p": {"electrons_per_atom": 2.6, "centre_eV": -2.82, "lower_mark_eV": -6.3, "upper_mark_eV": -1.0}}, "states_at_the_fermi_level_per_eV_per_atom": 0.22, "mean_states_per_eV_per_atom_in_ranges_from_the_fermi_level": {"−1.5 to 0 eV": 1.07, "−0.3 to 0 eV": 0.54, "0 to 0.3 eV": 0.59, "0 to 1.5 eV": 0.74}, "shares_at_the_fermi_level_percent": {"V 3d": 86, "Ga 4p": 10, "Ga 4s": 1, "the rest": 3}, "states_at_the_fermi_level_per_eV_per_atom_of_its_element": {"V 3d": 0.31, "Ga 4s": 0.004, "Ga 4p": 0.057}}, "structure": {"cell": {"a": 9.737, "c": 4.762}, "sites": [["V", "4b", 0, 0.5, 0.25], ["V", "16k", 0.0747, 0.2272, 0], ["Ga", "4a", 0, 0, 0.25], ["Ga", "8h", 0.1669, 0.6669, 0]], "relaxed_in": "r²SCAN", "starting_structure": "a calculated one from the Alexandria database"}, "ground_state": {"method": "r²SCAN", "program": "our DFT code", "energy_above_hull_meV_per_atom": 9, "magnetic_order": "antiferromagnetic"}, "notes_on_the_results": {"notes": ["Within 1.5 eV of the Fermi level the density of states, per eV and atom and averaged over about 0.1 eV, is highest (1.35) at −0.70 eV. It stays above half of that from −2.38 to −0.18 eV, which reaches beyond those 1.5 eV. Within 1.5 eV of the Fermi level it is lowest (0.22) at the Fermi level.", "The remaining notes are on the crystal's structure and ground state.", "The crystal's relaxation began in space group C2/m with 16 atoms in the primitive cell, and ended within 0.03 Å of the higher symmetry of space group I4/mcm."]}, "run_times": {"this_property": ["Our DFT code, r²SCAN single point with density of states (16 atoms, 320 k-points, 2,250-point k-mesh for the density of states, spin-polarised): 18 min on 16 vCPUs (AMD EPYC)."]}}